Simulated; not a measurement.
{"material": "amorphous Al₀.₅Hf₀.₅O₁.₀₇N₀.₄₆ on GaN", "family": "amorphous insulators on GaN and silicon carbide", "design": {"channel": "GaN", "host": "Al", "guest": "Hf", "share": 0.5, "nitrogen": 0.3}, "what": "one periodic stack of amorphous Al₀.₅Hf₀.₅O₁.₀₇N₀.₄₆ and GaN(0001), with two interfaces", "formula": "Al24Ga120Hf24H18N144O57", "method": "Quenched from the melt with the learned potential PET-MAD, and partly relaxed in r²SCAN with the channel's inner planes held. The barriers use this stack's line-up, HSE06 edges for the channel, and dielectric-dependent PBE0 edges for the vibrating glass. The channel is two mirrored halves, whose backs are capped with hydrogen and face each other across a gap.", "check_against_measurements": {"summary": "Barriers for holes were compared with 18 photoemission values from three groups, mostly of simple oxides on GaN. A change of insulator within one group's values was 0.63 eV off, against 1.03 eV for predicting no change, but among the metal oxides alone it was hardly better than predicting no change. Barriers for electrons failed the same check (1.6 eV off, no better than no change), and oxynitrides, the interface's own dipole and the other properties are unchecked.", "properties": {"barrier for holes": {"bar": "missed, with an error in a change of 0.63 eV, where 0.5 was allowed and predicting no change gives 1.03", "least_change_taken_as_resolved": "0.65 eV"}}, "failed": {"barrier for electrons": "an error in a change of 1.63 eV, against a bar of 0.50 and 1.60 for predicting no change"}}, "known_limit": "Against 12 measured cases on GaN and SiC, ten of this method's conduction edges were within about 0.8 eV, as often high as low. MgO's was about 3 eV too low, and that of an oxide of Al and Ti 1.5 eV too high. So a change in the barrier for electrons between insulators was no better than predicting none.", "caveats": ["By our own rule, a cell is partly crystallised if its cations' strongest Bragg peak is over half a perfect crystal's. Glassy ones have 0.15 to 0.4 of it, and some lie between.", "The hybrid's gaps of these glasses can miss those of real films by about 2 eV either way. Silica's is 9.9 eV against a measured 8.9 (Afanas'ev and Stesmans, 2000), and MgO's barriers on GaN are 2.3 eV for holes and 0.1 for electrons, against a measured 1.2 and 2.8 (Supardan and colleagues, 2019)."], "against_photoemission": "This very pair wasn't compared. In the check's Al₂O₃ on GaN, the insulator's conduction edge over the channel's valence edge is 0.13 eV above the median of 3 series of measurements (whose values span 0.8 eV), and the barrier for holes is within 0.1 eV of the median of 2 series of measurements (whose values span 0.8 eV). In the check's Al₀.₆₄Ti₀.₃₆O₁.₆₈ on GaN, the insulator's conduction edge over the channel's valence edge is 1.55 eV above one group's measured value, and the barrier for holes is 0.66 eV above one group's measured value. In the check's HfO₂ on GaN, the barrier for holes is 0.31 eV above the median of 2 series of measurements (whose values span 1.3 eV). Nitrogen moves the valence edge, and this design may miss by another amount.", "quench_ps": 13.8, "partly_crystallised": false, "strongest_bragg_peak_of_the_cations": 0.289, "barriers_ev": {"electrons": 1.603, "holes": 0.017}, "r2scan_gap_at_one_k_point_ev": 1.764, "largest_force_left_ev_angstrom": 0.047, "structure_from_learned_potential": {"lattice_angstrom": [[9.567, 5.524, 0.0], [-9.567, 5.524, 0.0], [0.0, 0.0, 45.355]], "sites_fractional": [["Ga", 0.9982, 0.497, 0.6194], ["Ga", 0.1585, 0.8296, 0.6167], ["Ga", 0.0011, 0.0033, 0.6196], ["Ga", 0.1648, 0.3349, 0.6188], ["Ga", 0.3284, 0.6714, 0.6191], ["Ga", 0.3291, 0.1608, 0.6173], ["Ga", 0.4951, 0.4976, 0.6175], ["Ga", 0.6625, 0.8357, 0.621], ["Ga", 0.5002, 0.0006, 0.6189], ["Ga", 0.6678, 0.3367, 0.6179], ["Ga", 0.828, 0.6642, 0.6152], ["Ga", 0.8292, 0.1664, 0.6181], ["N", 0.1612, 0.6649, 0.6041], ["N", 0.3297, 0.996, 0.604], ["N", 0.1665, 0.1689, 0.6053], ["N", 0.3296, 0.5027, 0.6053], ["N", 0.4983, 0.8334, 0.6046], ["N", 0.4956, 0.3302, 0.6042], ["N", 0.66, 0.6676, 0.6053], ["N", 0.8319, 0.9993, 0.6059], ["N", 0.6653, 0.1677, 0.604], ["N", 0.8338, 0.4998, 0.6029], ["N", 0.9953, 0.836, 0.6039], ["N", 0.9979, 0.3298, 0.6044], ["Ga", 0.1659, 0.666, 0.5612], ["Ga", 0.3335, 0.9995, 0.561], ["Ga", 0.1665, 0.167, 0.5614], ["Ga", 0.3325, 0.5006, 0.5616], ["Ga", 0.5, 0.8333, 0.5617], ["Ga", 0.4998, 0.3328, 0.5611], ["Ga", 0.6654, 0.6674, 0.5614], ["Ga", 0.833, 0.9996, 0.562], ["Ga", 0.6665, 0.1667, 0.5611], ["Ga", 0.8338, 0.4994, 0.5607], ["Ga", 0.9998, 0.8343, 0.5609], ["Ga", 0.9997, 0.333, 0.5613], ["N", 0.0, 0.5, 0.5472], ["N", 0.1667, 0.8333, 0.5472], ["N", 0.0, 0.0, 0.5472], ["N", 0.1667, 0.3333, 0.5472], ["N", 0.3333, 0.6667, 0.5472], ["N", 0.3333, 0.1667, 0.5472], ["N", 0.5, 0.5, 0.5472], ["N", 0.6667, 0.8333, 0.5472], ["N", 0.5, 0.0, 0.5472], ["N", 0.6667, 0.3333, 0.5472], ["N", 0.8333, 0.6667, 0.5472], ["N", 0.8333, 0.1667, 0.5472], ["Ga", 0.0, 0.5, 0.5041], ["Ga", 0.1667, 0.8333, 0.5041], ["Ga", 0.0, 0.0, 0.5041], ["Ga", 0.1667, 0.3333, 0.5041], ["Ga", 0.3333, 0.6667, 0.5041], ["Ga", 0.3333, 0.1667, 0.5041], ["Ga", 0.5, 0.5, 0.5041], ["Ga", 0.6667, 0.8333, 0.5041], ["Ga", 0.5, 0.0, 0.5041], ["Ga", 0.6667, 0.3333, 0.5041], ["Ga", 0.8333, 0.6667, 0.5041], ["Ga", 0.8333, 0.1667, 0.5041], ["N", 0.1667, 0.6667, 0.49], ["N", 0.3333, 1.0, 0.49], ["N", 0.1667, 0.1667, 0.49], ["N", 0.3333, 0.5, 0.49], ["N", 0.5, 0.8333, 0.49], ["N", 0.5, 0.3333, 0.49], ["N", 0.6667, 0.6667, 0.49], ["N", 0.8333, 1.0, 0.49], ["N", 0.6667, 0.1667, 0.49], ["N", 0.8333, 0.5, 0.49], ["N", 0.0, 0.8333, 0.49], ["N", 1.0, 0.3333, 0.49], ["Ga", 0.1667, 0.6667, 0.4468], ["Ga", 0.3333, 1.0, 0.4468], ["Ga", 0.1667, 0.1667, 0.4468], ["Ga", 0.3333, 0.5, 0.4468], ["Ga", 0.5, 0.8333, 0.4468], ["Ga", 0.5, 0.3333, 0.4468], ["Ga", 0.6667, 0.6667, 0.4468], ["Ga", 0.8333, 1.0, 0.4468], ["Ga", 0.6667, 0.1667, 0.4468], ["Ga", 0.8333, 0.5, 0.4468], ["Ga", 0.0, 0.8333, 0.4468], ["Ga", 1.0, 0.3333, 0.4468], ["N", 0.0, 0.5, 0.4327], ["N", 0.1667, 0.8333, 0.4327], ["N", 0.0, 0.0, 0.4327], ["N", 0.1667, 0.3333, 0.4327], ["N", 0.3333, 0.6667, 0.4327], ["N", 0.3333, 0.1667, 0.4327], ["N", 0.5, 0.5, 0.4327], ["N", 0.6667, 0.8333, 0.4327], ["N", 0.5, 0.0, 0.4327], ["N", 0.6667, 0.3333, 0.4327], ["N", 0.8333, 0.6667, 0.4327], ["N", 0.8333, 0.1667, 0.4327], ["Ga", 0.0, 0.5, 0.3896], ["Ga", 0.1667, 0.8333, 0.3896], ["Ga", 0.0, 0.0, 0.3896], ["Ga", 0.1667, 0.3333, 0.3896], ["Ga", 0.3333, 0.6667, 0.3896], ["Ga", 0.3333, 0.1667, 0.3896], ["Ga", 0.5, 0.5, 0.3896], ["Ga", 0.6667, 0.8333, 0.3896], ["Ga", 0.5, 0.0, 0.3896], ["Ga", 0.6667, 0.3333, 0.3896], ["Ga", 0.8333, 0.6667, 0.3896], ["Ga", 0.8333, 0.1667, 0.3896], ["N", 0.1667, 0.6667, 0.3755], ["N", 0.3333, 1.0, 0.3755], ["N", 0.1667, 0.1667, 0.3755], ["N", 0.3333, 0.5, 0.3755], ["N", 0.5, 0.8333, 0.3755], ["N", 0.5, 0.3333, 0.3755], ["N", 0.6667, 0.6667, 0.3755], ["N", 0.8333, 1.0, 0.3755], ["N", 0.6667, 0.1667, 0.3755], ["N", 0.8333, 0.5, 0.3755], ["N", 0.0, 0.8333, 0.3755], ["N", 1.0, 0.3333, 0.3755], ["H", 0.3333, 1.0, 0.353], ["H", 0.1667, 0.1667, 0.353], ["H", 0.3333, 0.5, 0.353], ["H", 0.5, 0.8333, 0.353], ["H", 0.6667, 0.6667, 0.353], ["H", 0.6667, 0.1667, 0.353], ["H", 0.8333, 0.5, 0.353], ["H", 0.0, 0.8333, 0.353], ["H", 1.0, 0.3333, 0.353], ["Ga", 0.007, 0.5031, 0.0015], ["Ga", 0.1775, 0.8383, 0.0003], ["Ga", 0.0057, 0.0035, 0.0009], ["Ga", 0.1657, 0.3348, 0.9985], ["Ga", 0.336, 0.6658, 0.0011], ["Ga", 0.3401, 0.1724, 0.0023], ["Ga", 0.503, 0.5067, 0.9975], ["Ga", 0.673, 0.8355, 0.9983], ["Ga", 0.5084, 0.0011, 0.0009], ["Ga", 0.668, 0.3361, 0.0017], ["Ga", 0.8436, 0.6719, 0.9986], ["Ga", 0.8364, 0.1735, 0.0014], ["N", 0.1716, 0.6701, 0.015], ["N", 0.3407, 0.0049, 0.0143], ["N", 0.1699, 0.1702, 0.0143], ["N", 0.3354, 0.4983, 0.014], ["N", 0.5058, 0.8311, 0.0143], ["N", 0.5049, 0.3426, 0.0144], ["N", 0.6736, 0.6684, 0.0126], ["N", 0.8368, 0.004, 0.0128], ["N", 0.6704, 0.1718, 0.0156], ["N", 0.8377, 0.5031, 0.0132], ["N", 0.0082, 0.8377, 0.0139], ["N", 0.0037, 0.3361, 0.015], ["Ga", 0.1677, 0.6673, 0.0577], ["Ga", 0.3342, 0.0004, 0.0574], ["Ga", 0.1669, 0.1677, 0.0573], ["Ga", 0.3337, 0.4992, 0.0569], ["Ga", 0.501, 0.8327, 0.0572], ["Ga", 0.5008, 0.3355, 0.0574], ["Ga", 0.6672, 0.6664, 0.0563], ["Ga", 0.8332, 0.0, 0.0569], ["Ga", 0.6669, 0.1671, 0.058], ["Ga", 0.8339, 0.5008, 0.0571], ["Ga", 0.0011, 0.8336, 0.0571], ["Ga", 0.0011, 0.3337, 0.0577], ["N", 0.0, 0.5, 0.0714], ["N", 0.1667, 0.8333, 0.0714], ["N", 0.0, 0.0, 0.0714], ["N", 0.1667, 0.3333, 0.0714], ["N", 0.3333, 0.6667, 0.0714], ["N", 0.3333, 0.1667, 0.0714], ["N", 0.5, 0.5, 0.0714], ["N", 0.6667, 0.8333, 0.0714], ["N", 0.5, 0.0, 0.0714], ["N", 0.6667, 0.3333, 0.0714], ["N", 0.8333, 0.6667, 0.0714], ["N", 0.8333, 0.1667, 0.0714], ["Ga", 0.0, 0.5, 0.1145], ["Ga", 0.1667, 0.8333, 0.1145], ["Ga", 0.0, 0.0, 0.1145], ["Ga", 0.1667, 0.3333, 0.1145], ["Ga", 0.3333, 0.6667, 0.1145], ["Ga", 0.3333, 0.1667, 0.1145], ["Ga", 0.5, 0.5, 0.1145], ["Ga", 0.6667, 0.8333, 0.1145], ["Ga", 0.5, 0.0, 0.1145], ["Ga", 0.6667, 0.3333, 0.1145], ["Ga", 0.8333, 0.6667, 0.1145], ["Ga", 0.8333, 0.1667, 0.1145], ["N", 0.1667, 0.6667, 0.1286], ["N", 0.3333, 1.0, 0.1286], ["N", 0.1667, 0.1667, 0.1286], ["N", 0.3333, 0.5, 0.1286], ["N", 0.5, 0.8333, 0.1286], ["N", 0.5, 0.3333, 0.1286], ["N", 0.6667, 0.6667, 0.1286], ["N", 0.8333, 1.0, 0.1286], ["N", 0.6667, 0.1667, 0.1286], ["N", 0.8333, 0.5, 0.1286], ["N", 0.0, 0.8333, 0.1286], ["N", 1.0, 0.3333, 0.1286], ["Ga", 0.1667, 0.6667, 0.1718], ["Ga", 0.3333, 1.0, 0.1718], ["Ga", 0.1667, 0.1667, 0.1718], ["Ga", 0.3333, 0.5, 0.1718], ["Ga", 0.5, 0.8333, 0.1718], ["Ga", 0.5, 0.3333, 0.1718], ["Ga", 0.6667, 0.6667, 0.1718], ["Ga", 0.8333, 1.0, 0.1718], ["Ga", 0.6667, 0.1667, 0.1718], ["Ga", 0.8333, 0.5, 0.1718], ["Ga", 0.0, 0.8333, 0.1718], ["Ga", 1.0, 0.3333, 0.1718], ["N", 0.0, 0.5, 0.1859], ["N", 0.1667, 0.8333, 0.1859], ["N", 0.0, 0.0, 0.1859], ["N", 0.1667, 0.3333, 0.1859], ["N", 0.3333, 0.6667, 0.1859], ["N", 0.3333, 0.1667, 0.1859], ["N", 0.5, 0.5, 0.1859], ["N", 0.6667, 0.8333, 0.1859], ["N", 0.5, 0.0, 0.1859], ["N", 0.6667, 0.3333, 0.1859], ["N", 0.8333, 0.6667, 0.1859], ["N", 0.8333, 0.1667, 0.1859], ["Ga", 0.0, 0.5, 0.2291], ["Ga", 0.1667, 0.8333, 0.2291], ["Ga", 0.0, 0.0, 0.2291], ["Ga", 0.1667, 0.3333, 0.2291], ["Ga", 0.3333, 0.6667, 0.2291], ["Ga", 0.3333, 0.1667, 0.2291], ["Ga", 0.5, 0.5, 0.2291], ["Ga", 0.6667, 0.8333, 0.2291], ["Ga", 0.5, 0.0, 0.2291], ["Ga", 0.6667, 0.3333, 0.2291], ["Ga", 0.8333, 0.6667, 0.2291], ["Ga", 0.8333, 0.1667, 0.2291], ["N", 0.1667, 0.6667, 0.2432], ["N", 0.3333, 1.0, 0.2432], ["N", 0.1667, 0.1667, 0.2432], ["N", 0.3333, 0.5, 0.2432], ["N", 0.5, 0.8333, 0.2432], ["N", 0.5, 0.3333, 0.2432], ["N", 0.6667, 0.6667, 0.2432], ["N", 0.8333, 1.0, 0.2432], ["N", 0.6667, 0.1667, 0.2432], ["N", 0.8333, 0.5, 0.2432], ["N", 0.0, 0.8333, 0.2432], ["N", 1.0, 0.3333, 0.2432], ["H", 0.3333, 1.0, 0.2657], ["H", 0.1667, 0.1667, 0.2657], ["H", 0.3333, 0.5, 0.2657], ["H", 0.5, 0.8333, 0.2657], ["H", 0.6667, 0.6667, 0.2657], ["H", 0.6667, 0.1667, 0.2657], ["H", 0.8333, 0.5, 0.2657], ["H", 0.0, 0.8333, 0.2657], ["H", 1.0, 0.3333, 0.2657], ["N", 0.2211, 0.1653, 0.9082], ["Hf", 0.2554, 0.9065, 0.744], ["Al", 0.7642, 0.3431, 0.7475], ["O", 0.3202, 0.6833, 0.6597], ["Al", 0.8005, 0.0012, 0.6855], ["Al", 0.6559, 0.1676, 0.9466], ["O", 0.5258, 0.2449, 0.7057], ["N", 0.3245, 0.869, 0.7048], ["O", 0.8624, 0.8635, 0.8398], ["Al", 0.7239, 0.3809, 0.898], ["Hf", 0.4798, 0.693, 0.8169], ["O", 0.3236, 0.5302, 0.842], ["O", 0.7063, 0.711, 0.9053], ["O", 0.8252, 0.167, 0.6609], ["N", 0.537, 0.9995, 0.9608], ["N", 0.9188, 0.5053, 0.9061], ["O", 0.0531, 0.4774, 0.8183], ["O", 0.9269, 0.4233, 0.7667], ["O", 0.0213, 0.2792, 0.8983], ["Hf", 0.0455, 0.6788, 0.9336], ["Al", 0.4985, 0.3416, 0.9439], ["O", 0.2644, 0.2775, 0.8007], ["Hf", 0.3573, 0.6656, 0.8797], ["Al", 0.3207, 0.9713, 0.6726], ["O", 0.739, 0.2373, 0.912], ["O", 0.4862, 0.7569, 0.9154], ["N", 0.6646, 0.3506, 0.6595], ["Hf", 0.1586, 0.3573, 0.8197], ["Hf", 0.5993, 0.9763, 0.8425], ["O", 0.222, 0.6987, 0.9061], ["Hf", 0.3987, 0.5828, 0.7497], ["N", 0.5711, 0.7815, 0.8587], ["O", 0.1194, 0.1734, 0.7442], ["N", 0.1538, 0.3284, 0.9559], ["Al", 0.937, 0.1385, 0.8729], ["N", 0.806, 0.1001, 0.8456], ["Hf", 0.9229, 0.9116, 0.7461], ["O", 0.208, 0.8261, 0.9596], ["O", 0.8952, 0.701, 0.9582], ["O", 0.0207, 0.5127, 0.9604], ["Al", 0.9904, 0.3218, 0.6789], ["O", 0.8046, 0.3153, 0.7118], ["Hf", 0.0174, 0.2807, 0.7468], ["Hf", 0.1336, 0.6077, 0.7803], ["Al", 0.5839, 0.6877, 0.9335], ["N", 0.1308, 0.7857, 0.7894], ["O", 0.534, 0.6018, 0.787], ["Al", 0.3098, 0.1942, 0.8318], ["O", 0.7547, 0.4868, 0.865], ["O", 0.3322, 0.3092, 0.7018], ["N", 0.9725, 0.2318, 0.794], ["O", 0.3662, 0.5881, 0.7044], ["O", 0.4316, 0.9612, 0.7678], ["O", 0.3501, 0.7884, 0.8454], ["N", 0.4907, 0.5064, 0.9524], ["Hf", 0.1371, 0.1304, 0.6981], ["Hf", 0.5041, 0.164, 0.7884], ["O", 0.4082, 0.0068, 0.9083], ["Al", 0.6625, 0.5608, 0.7714], ["O", 0.34, 0.6759, 0.7869], ["N", 0.3556, 0.1487, 0.7547], ["O", 0.0273, 0.0156, 0.9591], ["Al", 0.3249, 0.4481, 0.6809], ["Al", 0.4628, 0.3097, 0.7347], ["O", 0.6325, 0.3126, 0.9601], ["N", 0.1095, 0.9502, 0.7175], ["O", 0.6617, 0.0118, 0.7073], ["Al", 0.744, 0.8259, 0.8729], ["Hf", 0.0575, 0.9481, 0.8713], ["O", 0.1597, 0.3385, 0.6618], ["O", 0.1955, 0.4423, 0.7636], ["Al", 0.1933, 0.2982, 0.8906], ["O", 0.8311, 0.651, 0.6555], ["Al", 0.3613, 0.128, 0.8962], ["N", 0.2713, 0.0534, 0.86], ["Al", 0.4814, 0.3112, 0.6733], ["Al", 0.9376, 0.6354, 0.8756], ["O", 0.7469, 0.5717, 0.8086], ["Al", 0.2007, 0.128, 0.7763], ["Hf", 0.6495, 0.1777, 0.6844], ["O", 0.3425, 0.205, 0.9615], ["O", 0.2996, 0.4769, 0.9033], ["Hf", 0.9671, 0.8063, 0.6839], ["N", 0.0001, 0.796, 0.9037], ["O", 0.1782, 0.677, 0.7396], ["O", 0.9653, 0.1627, 0.7023], ["O", 0.5094, 0.4881, 0.7402], ["N", 0.1245, 0.2172, 0.8529], ["N", 0.8249, 0.7234, 0.7623], ["N", 0.4936, 0.0047, 0.6603], ["Al", 0.8914, 0.3377, 0.8037], ["O", 0.5165, 0.7842, 0.7355], ["O", 0.8264, 0.2135, 0.9614], ["Hf", 0.9523, 0.3531, 0.9306], ["O", 0.33, 0.1411, 0.6608], ["O", 0.4598, 0.4532, 0.658], ["O", 0.8385, 0.8757, 0.7033], ["O", 0.1522, 0.8441, 0.6582], ["O", 0.6353, 0.3818, 0.7606], ["O", 0.2837, 0.064, 0.8044], ["Hf", 0.4761, 0.8193, 0.6895], ["Hf", 0.9374, 0.7703, 0.8043], ["N", 0.8955, 0.977, 0.8932], ["N", 0.6329, 0.9088, 0.8023], ["Hf", 0.8618, 0.025, 0.8065], ["O", 0.4816, 0.0444, 0.8247], ["O", 0.825, 0.0224, 0.7574], ["N", 0.0157, 0.979, 0.7889], ["O", 0.0159, 0.0108, 0.6612], ["O", 0.6745, 0.1718, 0.7629], ["O", 0.4954, 0.3047, 0.8252], ["Hf", 0.2535, 0.8913, 0.8297], ["Al", 0.3107, 0.49, 0.9441], ["O", 0.0824, 0.4259, 0.711], ["Hf", 0.3829, 0.8555, 0.9356], ["Hf", 0.1351, 0.6283, 0.6956], ["Al", 0.6764, 0.4208, 0.83], ["O", 0.5324, 0.3063, 0.9063], ["O", 0.3368, 0.6499, 0.9604], ["Hf", 0.8852, 0.8574, 0.9311], ["Hf", 0.6159, 0.9649, 0.7579], ["Al", 0.8427, 0.5049, 0.6731], ["N", 0.0429, 0.7692, 0.8468], ["Al", 0.1769, 0.1743, 0.9463], ["N", 0.9877, 0.4749, 0.6606], ["N", 0.9578, 0.6356, 0.702], ["O", 0.7294, 0.3084, 0.8148], ["O", 0.7076, 0.8171, 0.9578], ["O", 0.6584, 0.863, 0.6619]]}, "structure_after_r2scan": {"lattice_angstrom": [[9.567, 5.524, 0.0], [-9.567, 5.524, 0.0], [0.0, 0.0, 45.355]], "sites_fractional": [["Ga", 0.9987, 0.4946, 0.6196], ["Ga", 0.1585, 0.8287, 0.617], ["Ga", 0.0004, 0.0011, 0.62], ["Ga", 0.1648, 0.3325, 0.6191], ["Ga", 0.3281, 0.6705, 0.6194], ["Ga", 0.3298, 0.1592, 0.6178], ["Ga", 0.4952, 0.4957, 0.618], ["Ga", 0.6617, 0.8339, 0.6208], ["Ga", 0.5001, 0.999, 0.6196], ["Ga", 0.6684, 0.3352, 0.6184], ["Ga", 0.8284, 0.6629, 0.6152], ["Ga", 0.8289, 0.1647, 0.6183], ["N", 0.1609, 0.6639, 0.6042], ["N", 0.3298, 0.9948, 0.6041], ["N", 0.1667, 0.1668, 0.6054], ["N", 0.3296, 0.5012, 0.6056], ["N", 0.4976, 0.8321, 0.6046], ["N", 0.4961, 0.3291, 0.6044], ["N", 0.6597, 0.6657, 0.6053], ["N", 0.8318, 0.998, 0.6058], ["N", 0.6652, 0.1662, 0.6041], ["N", 0.8341, 0.4983, 0.603], ["N", 0.9953, 0.8348, 0.6038], ["N", 0.9984, 0.3277, 0.6044], ["Ga", 0.1658, 0.6659, 0.5614], ["Ga", 0.3336, 0.9993, 0.5613], ["Ga", 0.1666, 0.1668, 0.5617], ["Ga", 0.3326, 0.5005, 0.5619], ["Ga", 0.4998, 0.8333, 0.5619], ["Ga", 0.4999, 0.3326, 0.5614], ["Ga", 0.6651, 0.6672, 0.5616], ["Ga", 0.8331, 0.9995, 0.5621], ["Ga", 0.6663, 0.1665, 0.5614], ["Ga", 0.8339, 0.4991, 0.5609], ["Ga", 0.9999, 0.8343, 0.561], ["Ga", 0.9997, 0.3327, 0.5615], ["N", 0.0, 0.5, 0.5472], ["N", 0.1667, 0.8333, 0.5472], ["N", 0.0, 0.0, 0.5472], ["N", 0.1667, 0.3333, 0.5472], ["N", 0.3333, 0.6667, 0.5472], ["N", 0.3333, 0.1667, 0.5472], ["N", 0.5, 0.5, 0.5472], ["N", 0.6667, 0.8333, 0.5472], ["N", 0.5, 0.0, 0.5472], ["N", 0.6667, 0.3333, 0.5472], ["N", 0.8333, 0.6667, 0.5472], ["N", 0.8333, 0.1667, 0.5472], ["Ga", 0.0, 0.5, 0.5041], ["Ga", 0.1667, 0.8333, 0.5041], ["Ga", 0.0, 0.0, 0.5041], ["Ga", 0.1667, 0.3333, 0.5041], ["Ga", 0.3333, 0.6667, 0.5041], ["Ga", 0.3333, 0.1667, 0.5041], ["Ga", 0.5, 0.5, 0.5041], ["Ga", 0.6667, 0.8333, 0.5041], ["Ga", 0.5, 0.0, 0.5041], ["Ga", 0.6667, 0.3333, 0.5041], ["Ga", 0.8333, 0.6667, 0.5041], ["Ga", 0.8333, 0.1667, 0.5041], ["N", 0.1667, 0.6667, 0.49], ["N", 0.3333, 1.0, 0.49], ["N", 0.1667, 0.1667, 0.49], ["N", 0.3333, 0.5, 0.49], ["N", 0.5, 0.8333, 0.49], ["N", 0.5, 0.3333, 0.49], ["N", 0.6667, 0.6667, 0.49], ["N", 0.8333, 1.0, 0.49], ["N", 0.6667, 0.1667, 0.49], ["N", 0.8333, 0.5, 0.49], ["N", 0.0, 0.8333, 0.49], ["N", 1.0, 0.3333, 0.49], ["Ga", 0.1667, 0.6667, 0.4468], ["Ga", 0.3333, 1.0, 0.4468], ["Ga", 0.1667, 0.1667, 0.4468], ["Ga", 0.3333, 0.5, 0.4468], ["Ga", 0.5, 0.8333, 0.4468], ["Ga", 0.5, 0.3333, 0.4468], ["Ga", 0.6667, 0.6667, 0.4468], ["Ga", 0.8333, 1.0, 0.4468], ["Ga", 0.6667, 0.1667, 0.4468], ["Ga", 0.8333, 0.5, 0.4468], ["Ga", 0.0, 0.8333, 0.4468], ["Ga", 1.0, 0.3333, 0.4468], ["N", 0.0, 0.5, 0.4327], ["N", 0.1667, 0.8333, 0.4327], ["N", 0.0, 0.0, 0.4327], ["N", 0.1667, 0.3333, 0.4327], ["N", 0.3333, 0.6667, 0.4327], ["N", 0.3333, 0.1667, 0.4327], ["N", 0.5, 0.5, 0.4327], ["N", 0.6667, 0.8333, 0.4327], ["N", 0.5, 0.0, 0.4327], ["N", 0.6667, 0.3333, 0.4327], ["N", 0.8333, 0.6667, 0.4327], ["N", 0.8333, 0.1667, 0.4327], ["Ga", 0.0, 0.5, 0.3896], ["Ga", 0.1667, 0.8333, 0.3896], ["Ga", 0.0, 0.0, 0.3896], ["Ga", 0.1667, 0.3333, 0.3896], ["Ga", 0.3333, 0.6667, 0.3896], ["Ga", 0.3333, 0.1667, 0.3896], ["Ga", 0.5, 0.5, 0.3896], ["Ga", 0.6667, 0.8333, 0.3896], ["Ga", 0.5, 0.0, 0.3896], ["Ga", 0.6667, 0.3333, 0.3896], ["Ga", 0.8333, 0.6667, 0.3896], ["Ga", 0.8333, 0.1667, 0.3896], ["N", 0.1667, 0.6667, 0.3755], ["N", 0.3333, 1.0, 0.3755], ["N", 0.1667, 0.1667, 0.3755], ["N", 0.3333, 0.5, 0.3755], ["N", 0.5, 0.8333, 0.3755], ["N", 0.5, 0.3333, 0.3755], ["N", 0.6667, 0.6667, 0.3755], ["N", 0.8333, 1.0, 0.3755], ["N", 0.6667, 0.1667, 0.3755], ["N", 0.8333, 0.5, 0.3755], ["N", 0.0, 0.8333, 0.3755], ["N", 1.0, 0.3333, 0.3755], ["H", 0.3333, 1.0, 0.353], ["H", 0.1667, 0.1667, 0.353], ["H", 0.3333, 0.5, 0.353], ["H", 0.5, 0.8333, 0.353], ["H", 0.6667, 0.6667, 0.353], ["H", 0.6667, 0.1667, 0.353], ["H", 0.8333, 0.5, 0.353], ["H", 0.0, 0.8333, 0.353], ["H", 1.0, 0.3333, 0.353], ["Ga", 0.0047, 0.5019, 0.001], ["Ga", 0.1753, 0.8368, 1.0], ["Ga", 0.0045, 0.0025, 0.0003], ["Ga", 0.1633, 0.3336, 0.9984], ["Ga", 0.3337, 0.6644, 0.001], ["Ga", 0.3382, 0.1714, 0.0023], ["Ga", 0.501, 0.5052, 0.997], ["Ga", 0.6711, 0.8344, 0.9981], ["Ga", 0.5063, 0.9998, 0.0007], ["Ga", 0.6656, 0.3348, 0.0013], ["Ga", 0.8419, 0.671, 0.9983], ["Ga", 0.8345, 0.1725, 0.0011], ["N", 0.1695, 0.6689, 0.0149], ["N", 0.3386, 0.0036, 0.0143], ["N", 0.1678, 0.1689, 0.0144], ["N", 0.3339, 0.4973, 0.0139], ["N", 0.5041, 0.8298, 0.0143], ["N", 0.5032, 0.3415, 0.0144], ["N", 0.6719, 0.6673, 0.0125], ["N", 0.8357, 0.0031, 0.0126], ["N", 0.6687, 0.1709, 0.0156], ["N", 0.8357, 0.502, 0.0131], ["N", 0.0069, 0.8371, 0.0137], ["N", 0.0018, 0.3355, 0.015], ["Ga", 0.1673, 0.6671, 0.0575], ["Ga", 0.3339, 0.0002, 0.0573], ["Ga", 0.1665, 0.1675, 0.0572], ["Ga", 0.3336, 0.4991, 0.0567], ["Ga", 0.5008, 0.8325, 0.0571], ["Ga", 0.5007, 0.3356, 0.0573], ["Ga", 0.6669, 0.6661, 0.0561], ["Ga", 0.8331, 1.0, 0.0567], ["Ga", 0.6667, 0.1672, 0.0578], ["Ga", 0.8336, 0.5006, 0.0568], ["Ga", 0.001, 0.8337, 0.0569], ["Ga", 0.0008, 0.3337, 0.0575], ["N", 0.0, 0.5, 0.0714], ["N", 0.1667, 0.8333, 0.0714], ["N", 0.0, 0.0, 0.0714], ["N", 0.1667, 0.3333, 0.0714], ["N", 0.3333, 0.6667, 0.0714], ["N", 0.3333, 0.1667, 0.0714], ["N", 0.5, 0.5, 0.0714], ["N", 0.6667, 0.8333, 0.0714], ["N", 0.5, 0.0, 0.0714], ["N", 0.6667, 0.3333, 0.0714], ["N", 0.8333, 0.6667, 0.0714], ["N", 0.8333, 0.1667, 0.0714], ["Ga", 0.0, 0.5, 0.1145], ["Ga", 0.1667, 0.8333, 0.1145], ["Ga", 0.0, 0.0, 0.1145], ["Ga", 0.1667, 0.3333, 0.1145], ["Ga", 0.3333, 0.6667, 0.1145], ["Ga", 0.3333, 0.1667, 0.1145], ["Ga", 0.5, 0.5, 0.1145], ["Ga", 0.6667, 0.8333, 0.1145], ["Ga", 0.5, 0.0, 0.1145], ["Ga", 0.6667, 0.3333, 0.1145], ["Ga", 0.8333, 0.6667, 0.1145], ["Ga", 0.8333, 0.1667, 0.1145], ["N", 0.1667, 0.6667, 0.1286], ["N", 0.3333, 1.0, 0.1286], ["N", 0.1667, 0.1667, 0.1286], ["N", 0.3333, 0.5, 0.1286], ["N", 0.5, 0.8333, 0.1286], ["N", 0.5, 0.3333, 0.1286], ["N", 0.6667, 0.6667, 0.1286], ["N", 0.8333, 1.0, 0.1286], ["N", 0.6667, 0.1667, 0.1286], ["N", 0.8333, 0.5, 0.1286], ["N", 0.0, 0.8333, 0.1286], ["N", 1.0, 0.3333, 0.1286], ["Ga", 0.1667, 0.6667, 0.1718], ["Ga", 0.3333, 1.0, 0.1718], ["Ga", 0.1667, 0.1667, 0.1718], ["Ga", 0.3333, 0.5, 0.1718], ["Ga", 0.5, 0.8333, 0.1718], ["Ga", 0.5, 0.3333, 0.1718], ["Ga", 0.6667, 0.6667, 0.1718], ["Ga", 0.8333, 1.0, 0.1718], ["Ga", 0.6667, 0.1667, 0.1718], ["Ga", 0.8333, 0.5, 0.1718], ["Ga", 0.0, 0.8333, 0.1718], ["Ga", 1.0, 0.3333, 0.1718], ["N", 0.0, 0.5, 0.1859], ["N", 0.1667, 0.8333, 0.1859], ["N", 0.0, 0.0, 0.1859], ["N", 0.1667, 0.3333, 0.1859], ["N", 0.3333, 0.6667, 0.1859], ["N", 0.3333, 0.1667, 0.1859], ["N", 0.5, 0.5, 0.1859], ["N", 0.6667, 0.8333, 0.1859], ["N", 0.5, 0.0, 0.1859], ["N", 0.6667, 0.3333, 0.1859], ["N", 0.8333, 0.6667, 0.1859], ["N", 0.8333, 0.1667, 0.1859], ["Ga", 0.0, 0.5, 0.2291], ["Ga", 0.1667, 0.8333, 0.2291], ["Ga", 0.0, 0.0, 0.2291], ["Ga", 0.1667, 0.3333, 0.2291], ["Ga", 0.3333, 0.6667, 0.2291], ["Ga", 0.3333, 0.1667, 0.2291], ["Ga", 0.5, 0.5, 0.2291], ["Ga", 0.6667, 0.8333, 0.2291], ["Ga", 0.5, 0.0, 0.2291], ["Ga", 0.6667, 0.3333, 0.2291], ["Ga", 0.8333, 0.6667, 0.2291], ["Ga", 0.8333, 0.1667, 0.2291], ["N", 0.1667, 0.6667, 0.2432], ["N", 0.3333, 1.0, 0.2432], ["N", 0.1667, 0.1667, 0.2432], ["N", 0.3333, 0.5, 0.2432], ["N", 0.5, 0.8333, 0.2432], ["N", 0.5, 0.3333, 0.2432], ["N", 0.6667, 0.6667, 0.2432], ["N", 0.8333, 1.0, 0.2432], ["N", 0.6667, 0.1667, 0.2432], ["N", 0.8333, 0.5, 0.2432], ["N", 0.0, 0.8333, 0.2432], ["N", 1.0, 0.3333, 0.2432], ["H", 0.3333, 1.0, 0.2657], ["H", 0.1667, 0.1667, 0.2657], ["H", 0.3333, 0.5, 0.2657], ["H", 0.5, 0.8333, 0.2657], ["H", 0.6667, 0.6667, 0.2657], ["H", 0.6667, 0.1667, 0.2657], ["H", 0.8333, 0.5, 0.2657], ["H", 0.0, 0.8333, 0.2657], ["H", 1.0, 0.3333, 0.2657], ["N", 0.2303, 0.1767, 0.9082], ["Hf", 0.2473, 0.9, 0.7447], ["Al", 0.752, 0.335, 0.7483], ["O", 0.3162, 0.6841, 0.6597], ["Al", 0.7963, 0.9937, 0.6853], ["Al", 0.6519, 0.1653, 0.9463], ["O", 0.5299, 0.2475, 0.7065], ["N", 0.3214, 0.8663, 0.7052], ["O", 0.8537, 0.8569, 0.8393], ["Al", 0.7207, 0.3755, 0.8975], ["Hf", 0.4689, 0.6898, 0.8173], ["O", 0.3143, 0.5261, 0.8425], ["O", 0.7011, 0.7104, 0.9052], ["O", 0.823, 0.1644, 0.6606], ["N", 0.5328, 0.9971, 0.9608], ["N", 0.9147, 0.4994, 0.9057], ["O", 0.0432, 0.473, 0.8188], ["O", 0.9146, 0.4179, 0.7674], ["O", 0.0195, 0.2758, 0.898], ["Hf", 0.0415, 0.6747, 0.9331], ["Al", 0.4915, 0.3366, 0.9427], ["O", 0.2539, 0.2714, 0.7998], ["Hf", 0.3513, 0.6633, 0.8797], ["Al", 0.3206, 0.9688, 0.6729], ["O", 0.7362, 0.2331, 0.9119], ["O", 0.4806, 0.754, 0.9157], ["N", 0.6673, 0.3487, 0.66], ["Hf", 0.1523, 0.3561, 0.8183], ["Hf", 0.5923, 0.9734, 0.8429], ["O", 0.2163, 0.6976, 0.9062], ["Hf", 0.3835, 0.5779, 0.7503], ["N", 0.5633, 0.7792, 0.8592], ["O", 0.1114, 0.1717, 0.744], ["N", 0.1494, 0.3263, 0.9561], ["Al", 0.9366, 0.1347, 0.8725], ["N", 0.7991, 0.0917, 0.8463], ["Hf", 0.9096, 0.9038, 0.7459], ["O", 0.2043, 0.8232, 0.9594], ["O", 0.893, 0.6989, 0.9583], ["O", 0.0152, 0.5081, 0.9601], ["Al", 0.9887, 0.3149, 0.6788], ["O", 0.8044, 0.2962, 0.7147], ["Hf", 0.001, 0.2716, 0.7467], ["Hf", 0.12, 0.599, 0.7801], ["Al", 0.5795, 0.6857, 0.9333], ["N", 0.1203, 0.7796, 0.788], ["O", 0.5201, 0.5978, 0.787], ["Al", 0.2935, 0.1881, 0.8321], ["O", 0.7484, 0.4807, 0.8648], ["O", 0.3302, 0.3032, 0.702], ["N", 0.9605, 0.2264, 0.7944], ["O", 0.3595, 0.5827, 0.704], ["O", 0.4193, 0.9535, 0.7696], ["O", 0.3452, 0.7852, 0.8447], ["N", 0.4866, 0.5036, 0.9522], ["Hf", 0.133, 0.1273, 0.6992], ["Hf", 0.4927, 0.1595, 0.7892], ["O", 0.4048, 0.0049, 0.9077], ["Al", 0.6472, 0.5545, 0.7716], ["O", 0.3268, 0.6685, 0.7877], ["N", 0.3454, 0.14, 0.754], ["O", 0.0258, 0.0143, 0.9585], ["Al", 0.3235, 0.4416, 0.6814], ["Al", 0.4546, 0.3047, 0.735], ["O", 0.6266, 0.3091, 0.96], ["N", 0.1008, 0.9449, 0.7182], ["O", 0.658, 0.004, 0.707], ["Al", 0.738, 0.8254, 0.8728], ["Hf", 0.0466, 0.934, 0.8699], ["O", 0.1591, 0.3337, 0.6618], ["O", 0.1808, 0.4329, 0.7651], ["Al", 0.1932, 0.2997, 0.8896], ["O", 0.8331, 0.6497, 0.6551], ["Al", 0.3558, 0.1239, 0.8949], ["N", 0.2587, 0.0432, 0.8598], ["Al", 0.4835, 0.309, 0.6738], ["Al", 0.9304, 0.6279, 0.875], ["O", 0.7326, 0.5648, 0.8083], ["Al", 0.1912, 0.1221, 0.7757], ["Hf", 0.6501, 0.1739, 0.6856], ["O", 0.3384, 0.2028, 0.9619], ["O", 0.2944, 0.4768, 0.9034], ["Hf", 0.9666, 0.8029, 0.6845], ["N", 0.9913, 0.7872, 0.9033], ["O", 0.1819, 0.6672, 0.7396], ["O", 0.958, 0.1537, 0.7018], ["O", 0.4951, 0.4815, 0.741], ["N", 0.124, 0.2149, 0.8521], ["N", 0.8102, 0.7172, 0.7623], ["N", 0.4936, 0.0026, 0.6609], ["Al", 0.8813, 0.3333, 0.8045], ["O", 0.5059, 0.7793, 0.7362], ["O", 0.8226, 0.2103, 0.9614], ["Hf", 0.9486, 0.3482, 0.9302], ["O", 0.3342, 0.1404, 0.6606], ["O", 0.4601, 0.4501, 0.6585], ["O", 0.8307, 0.8662, 0.7028], ["O", 0.1519, 0.8457, 0.6581], ["O", 0.6242, 0.3768, 0.7608], ["O", 0.2737, 0.0598, 0.8044], ["Hf", 0.4733, 0.8156, 0.6902], ["Hf", 0.9262, 0.7625, 0.8036], ["N", 0.8945, 0.9732, 0.893], ["N", 0.6245, 0.9058, 0.8026], ["Hf", 0.853, 0.0189, 0.8064], ["O", 0.4732, 0.0424, 0.8257], ["O", 0.8151, 0.0191, 0.7576], ["N", 0.0064, 0.9715, 0.7881], ["O", 0.0114, 0.0068, 0.6614], ["O", 0.6594, 0.1643, 0.7633], ["O", 0.482, 0.2997, 0.8261], ["Hf", 0.2479, 0.8867, 0.8286], ["Al", 0.306, 0.4884, 0.9439], ["O", 0.0796, 0.4175, 0.7108], ["Hf", 0.3793, 0.8551, 0.9352], ["Hf", 0.136, 0.6213, 0.6959], ["Al", 0.6641, 0.4151, 0.8302], ["O", 0.5314, 0.3022, 0.9059], ["O", 0.3308, 0.6468, 0.9606], ["Hf", 0.8812, 0.8541, 0.9306], ["Hf", 0.6041, 0.9591, 0.759], ["Al", 0.8454, 0.5055, 0.6724], ["N", 0.0345, 0.761, 0.8458], ["Al", 0.1752, 0.1745, 0.9457], ["N", 0.9865, 0.4687, 0.6605], ["N", 0.9586, 0.631, 0.702], ["O", 0.7178, 0.3031, 0.8149], ["O", 0.7035, 0.8138, 0.9579], ["O", 0.655, 0.8595, 0.6613]]}, "definitions": "The barrier for holes is the channel's valence edge less the insulator's, and that for electrons is the insulator's conduction edge less the channel's. By our own rule, the glass's valence edge passes over one filled level for every 20 anions, which in oxides usually puts it 0.2 to 0.7 eV under the highest, and with nitrogen can put it further. Its conduction edge passes over up to as many empty levels that are spread over fewer than ten atoms.", "run_times": ["r²SCAN and HSE06 on the channel's crystal (4 atoms): 11 s on 16 vCPUs (Intel Xeon).", "melt, quench and vibrations of the glass with PET-MAD, 6 runs (111 atoms): 2,237 to 5,123 s each on 4 vCPUs (AMD EPYC).", "r²SCAN relaxation of the glass in the DFT code, 6 runs (111 atoms): 168 to 415 s each on 16 vCPUs (AMD EPYC, Intel Xeon).", "levels of the glass in the DFT code, once with HSE06 and twice with dielectric-dependent PBE0, 6 runs (111 atoms): 306 to 1,129 s each on 16 vCPUs (AMD EPYC, Intel Xeon).", "melt and quench of the insulator on the channel with PET-MAD, 10 runs (297 atoms): 852 to 1,817 s each on 16 vCPUs (AMD EPYC, Intel Xeon).", "r²SCAN relaxation of the stack in the DFT code, 10 runs (387 atoms): 419 to 1,019 s each on 16 vCPUs (AMD EPYC, Intel Xeon)."]}